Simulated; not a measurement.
{"material": "amorphous Si₄₁Se₅₉", "nominal_atomic_percent": {"Se": 59.0, "Si": 41.0}, "how_its_cells_were_made": "A learned potential (a NEP) cooled 6 melts of about 100 atoms (starting temperature 1200 K) at 0.7 K/ps, under 0.3 GPa, and another, PET-MAD, annealed them. VASP, in r²SCAN+rVV10 without spin, then relaxed each glass's atoms and volume at 0 K. The melts were cooled under a load, which was chosen to bring six trial glasses near their measured densities. So fast a quench leaves more disorder than a real glass has, and the composition may really crystallise or unmix.", "cell": "Number 2 of 6. One cell's values scatter about the glass's.", "atoms_in_the_cell": {"Se": 59, "Si": 41}, "structure": {"method": "A learned potential's quench, last relaxed in r²SCAN+rVV10 by our DFT code.", "cubic_cell_side_angstrom": 14.421, "positions_angstrom": {"Se": [[4.43, 1.02, 14.03], [11.34, 1.59, 6.61], [12.24, 6.32, 9.57], [2.08, 10.78, 6.24], [8.88, 10.58, 4.06], [4.52, 14.04, 3.1], [13.77, 0.21, 11.1], [0.35, 7.39, 0.51], [0.75, 7.42, 7.39], [6.21, 3.02, 2.13], [2.01, 2.56, 11.77], [6.74, 12.84, 0.59], [4.13, 7.92, 7.56], [3.47, 4.93, 14.34], [8.2, 1.98, 13.22], [5.54, 3.84, 11.77], [0.07, 11.11, 9.44], [10.04, 5.04, 6.09], [13.31, 9.98, 12.52], [13.0, 12.0, 5.93], [1.14, 14.0, 7.83], [12.07, 12.23, 1.18], [6.08, 7.49, 13.12], [7.99, 2.08, 5.06], [2.1, 8.01, 3.92], [9.79, 9.12, 11.49], [11.25, 12.22, 10.52], [3.56, 8.77, 0.83], [11.01, 2.69, 10.62], [3.44, 4.26, 8.61], [3.8, 1.97, 5.77], [3.23, 6.84, 11.09], [0.71, 10.92, 2.09], [11.7, 8.76, 7.04], [7.43, 12.6, 11.13], [6.05, 8.28, 3.09], [10.22, 13.82, 3.82], [13.39, 4.41, 12.29], [10.87, 3.09, 3.07], [5.99, 13.87, 7.62], [9.19, 0.47, 9.17], [5.78, 5.13, 5.58], [13.69, 0.34, 3.27], [6.62, 6.11, 9.15], [9.04, 9.73, 0.75], [8.86, 5.36, 11.56], [13.14, 5.87, 3.91], [2.0, 4.91, 5.23], [7.88, 8.07, 6.36], [11.97, 9.17, 3.5], [11.47, 7.06, 14.33], [14.25, 3.17, 8.59], [2.51, 2.58, 2.18], [13.84, 3.52, 1.08], [8.64, 11.48, 7.75], [0.9, 14.41, 0.16], [2.52, 13.23, 11.45], [5.51, 10.96, 5.6], [8.57, 5.08, 0.65]], "Si": [[8.19, 12.77, 4.22], [13.1, 3.71, 3.23], [10.1, 2.92, 5.22], [12.33, 5.17, 5.96], [7.71, 13.18, 8.94], [4.66, 5.78, 12.56], [3.84, 4.19, 6.39], [0.76, 13.22, 9.98], [7.15, 12.4, 6.29], [9.51, 13.62, 11.01], [1.55, 8.83, 1.8], [0.42, 11.91, 7.32], [12.94, 6.87, 7.45], [14.3, 2.2, 4.57], [9.39, 3.96, 13.26], [4.24, 9.73, 2.9], [7.76, 1.49, 2.81], [13.59, 1.19, 1.07], [6.75, 13.77, 2.68], [13.02, 9.76, 5.44], [11.14, 10.77, 12.28], [2.15, 2.79, 4.43], [4.5, 1.55, 1.86], [1.23, 0.49, 12.36], [12.99, 10.26, 1.77], [8.1, 6.52, 13.37], [3.83, 3.02, 13.09], [6.09, 6.86, 7.05], [11.44, 1.22, 14.41], [8.95, 13.37, 0.29], [0.83, 8.96, 5.66], [4.34, 6.29, 9.17], [11.54, 3.14, 12.88], [13.14, 2.99, 6.55], [12.99, 8.73, 14.42], [9.64, 8.22, 13.57], [9.75, 0.28, 13.04], [10.27, 11.48, 14.39], [12.73, 4.12, 10.09], [7.01, 9.47, 4.76], [9.74, 0.61, 1.81]]}}, "density": {"method": "The volume that VASP's r²SCAN+rVV10 gave after the learned potential's quench.", "known_error": "It was about 4% under the measured density in 32 chalcogenide glasses and films.", "g_per_cm3": 3.22}, "thermal_conductivity": {"method": "Calculated by the harmonic theory of Allen and Feldman, in r²SCAN+rVV10 without spin, by our plane-wave PAW DFT code. That relaxed the cell's atoms again at its volume, to 0.003 eV/Å, and found its force constants by perturbation theory, at 300 eV and Γ. They were interpolated to 4×4×4 wavevectors, with the long-ranged forces of the Born charges. A mode's diffusivity sums its couplings to the others by the heat flux, and we gave that sum's delta function a Gaussian's standard deviation of 0.54 meV, which is four spacings of the lower half of the modes. The modes have Bose–Einstein statistics, and the structure is frozen at every temperature. Anharmonicity, the long free paths of sound waves, any electrons' heat and a film's interfaces are left out.", "known_error": "It usually reads low, and it failed its check on changes. For about 35 chalcogenide glasses and films at room temperature, it gave a median of about 0.75 of the measured value, and 0.6 to 1.15 for eight in ten. Most bulk selenides read about 0.7, as did Ge₂Sb₂Te₅, the best-measured film, while one laboratory's films and two Te-rich glasses mostly read high. It followed the changes among bulk Ge–Ga–Se glasses, but among like tellurides it did worse than assuming none. Other temperatures are unchecked, and many such glasses soften or crystallise below 600 K.", "at_300_k_w_per_m_k": 0.182, "along_x_y_and_z_at_300_k_w_per_m_k": [0.154, 0.169, 0.224], "by_temperature_w_per_m_k": {"100 K": 0.141, "150 K": 0.159, "200 K": 0.171, "250 K": 0.178, "300 K": 0.182, "400 K": 0.188, "500 K": 0.19, "600 K": 0.192}}, "dielectric_response": {"method": "Perturbation theory in r²SCAN+rVV10 by our DFT code, on one shifted k-point, with the ions' part from the harmonic modes at Γ. One soft mode can dominate that part in a cell.", "known_error": "These weren't checked against measurements, and defect levels in a quenched cell's gap can inflate them. In 99 chalcogenide cells the electronic constant was a median 6% above that of a method in VASP, and the static one 9%.", "electronic_dielectric_constant": 5.2, "static_dielectric_constant": 6.68, "mean_born_charges_e": {"Se": -1.22, "Si": 1.76}}, "run_times": ["r²SCAN+rVV10 relaxation, perturbation theory with a field and Allen–Feldman sums in our DFT code (100 atoms): 866 s on 16 vCPUs (AMD EPYC)."]}